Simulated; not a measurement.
{"formula": "TlS", "space_group": "I4/mcm", "property": "an insulator's quasiparticle gap, with spin–orbit coupling", "method": {"name": "G₀W₀ with spin–orbit coupling, starting from the crystal as relaxed in r²SCAN+rVV10", "program": "dft", "run_in": "G₀W₀ with spin–orbit coupling", "as_run": ["G₀W₀ from r²SCAN, by the DFT code, on the structure that r²SCAN+rVV10 relaxed in the DFT code, with the screening's full dependence on frequency and without phonons. Each band edge is then moved as spin–orbit coupling moves it in r²SCAN."], "by_quantity": ["band gap, least direct gap: G₀W₀ from r²SCAN, plus r²SCAN's shift by spin–orbit coupling"], "in_general": "One step of many-body perturbation theory corrects the band edges, usually r²SCAN's. With elements beyond Ni, each then moves as spin–orbit coupling moves it in r²SCAN. Excitons and phonons are left out. On 23 heavy-atom crystals it missed measured gaps by 0.2 eV on average and 0.9 at worst, mostly too wide. Beyond those, CsF's was 0.8 too narrow. Copper's filled d levels make gaps about 1 eV too narrow, probably partly because our basis is incomplete. The DFT code calculates the quasiparticle levels, and r²SCAN's with and without the coupling. Our own scripts extrapolate the first in plane waves and k-points, interpolate them onto the crystal's denser bands, and add the coupling's effect.", "caveats": ["No parameter was fitted to measurement, but r²SCAN is G₀W₀'s usual start here because it came nearest to measured gaps in tests, which may have included this crystal."]}, "notes": ["G₀W₀ from r²SCAN, by the DFT code, on the structure that r²SCAN+rVV10 relaxed in the DFT code, with the screening's full dependence on frequency and without phonons. Each band edge is then moved as spin–orbit coupling moves it in r²SCAN."], "caution": "Some of these results are doubtful; see the notes after them.", "values": {"band_gap_by_G₀W₀_plus_r²SCAN's_shift_by_spin–orbit_coupling_in_eV": 1.32, "least_direct_gap_by_G₀W₀_plus_r²SCAN's_shift_by_spin–orbit_coupling_in_eV": 1.57, "excess_of_the_least_direct_gap_over_the_band_gap_by_G₀W₀_plus_r²SCAN's_shift_by_spin–orbit_coupling_in_eV": 0.25}, "structure": {"cell": {"a": 7.761, "c": 6.855}, "sites": [["Tl", "4a", 0, 0, 0.25], ["Tl", "4b", 0, 0.5, 0.25], ["S", "8h", 0.1745, 0.6745, 0]], "relaxed_in": "r²SCAN+rVV10", "starting_structure": "a measured one from the Crystallography Open Database"}, "notes_on_the_results": {"notes": ["Band gap in G₀W₀, with spin–orbit coupling: 1.32 eV, indirect, from the zone-boundary point k = (1, 0, 0) to a point near k = (0.5, 0.5, 0.26). The least direct gap is 1.57 eV, at the zone-boundary point k = (1, 0, 0). Here k is in the reciprocal axes of the conventional cell. Without the coupling the band gap is 1.34 eV. The steps and the error that follow are of that gap.", "In r²SCAN without rVV10, G₀W₀'s two edge states lie 0.62 eV apart. With bare exact exchange in place of r²SCAN's exchange and correlation they would lie 5.8 eV apart, so screening takes back 4.4 eV. The quasiparticles' weights Z are 0.76 at the top and 0.78 at the bottom.", "Convergence: 64 k-points, with the screening and the empty bands cut off at 100 eV, give an unconverged 1.27 eV. Extrapolating the mesh, from 32 and 64 points, changes that by −0.02 eV. Extrapolating the basis, by runs with harder PAW files and cutoffs of up to 260 eV on a coarser mesh, and by a remainder that is fitted to higher cutoffs in small cells, changes it by +0.09 eV. An edge lies between the mesh's points, where the correction is interpolated. The numerical error is about ±0.08 eV, mostly from interpolating between the mesh's k-points."], "on_the_method": {"caveats": ["An edge lies between the mesh's points, where the correction is interpolated. The numerical error is about ±0.08 eV, mostly from interpolating between the mesh's k-points."], "uncertainty_of_the_calculation": {"band gap": "0.08 eV"}}}, "run_times": {"this_calculation": ["G₀W₀@r²SCAN quasiparticle energies with their ground state, 5 runs (8 atoms): from 47 s (4 k-points, 507 bands, 100 eV screening cutoff) to 14 min (4 k-points, 2,019 bands, 260 eV screening cutoff) on 4 vCPUs (Intel Xeon), summing to 26 min.", "G₀W₀@r²SCAN quasiparticle energies with their ground state (8 atoms, 4×4×4 k-mesh, 507 bands, 100 eV screening cutoff): 79 s on 16 vCPUs (AMD EPYC).", "r²SCAN+rVV10 single point with band energies, 2 runs (8 atoms, 5×5×5 k-mesh): 12 s (bands at 2 k-points) and 14 s (bands at 8 k-points) on 4 vCPUs (Intel Xeon).", "r²SCAN single point, 2 runs (8 atoms): 4 s (45 k-points) and 8 s (192 k-points) on 4 vCPUs (Intel Xeon).", "r²SCAN single point with band energies, 5 runs (8 atoms, 5×5×5 k-mesh): from 9 s (bands at 2 k-points) to 15 s (bands at 12 k-points) on 4 vCPUs (Intel Xeon), summing to 60 s.", "r²SCAN+SOC single point with band energies (8 atoms, 72 k-points, with a search for the band edges over many further k-points): 28 s on 16 vCPUs (AMD EPYC).", "Together these used 2.3 vCPU-hours."]}}